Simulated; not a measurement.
{"formula": "KCd2AtO6", "space_group": "R3", "property": "orbital make-up of the electronic states", "method": {"name": "r²SCAN, with Löwdin's projections of the states", "program": "our DFT code", "known_error": "In our tests on 61 crystals, our DFT code and VASP agreed within 0.05 eV on a centre and 1 point on a share nine times in ten, but another choice of orbitals often changes a share by 10 to 60% of itself, and typically moves a centre by 0.1 eV, or by 0.3 for an early metal's d and 0.7 for a metal's p."}, "notes": ["Our DFT code projects the states on free atoms' orbitals, made orthogonal by Löwdin's method, and our own script averages over energy, so counts and shares are approximate.", "A shell's centre is the mean energy of the middle 80% of its filled states, over all its element's atoms, and its marks are the means around their 10% and 90% points. Its count includes its share of the bonds, so a formally empty shell has one too.", "What a shell has below the lowest energy that is counted, as in the 2s bands of N, O and F, is left out, so its count can be short.", "In our tests against measurement (in arXiv:1505.05245 and arXiv:2007.11150), r²SCAN put the d states of Zn and Cd 1.6 to 3.2 eV too high.", "Energies are from the valence-band top, and states are counted down to −12 eV, or −17 for K 3p and Cd 4d. A shell may have gaps between its marks, so its centre is a mean and needn't be a level. Weight in a distant band can pull a mark far out, and the centre too.", "The shares of the highest filled and the lowest empty state are means over any states that are degenerate with them. Those within 0.3 eV can differ, since a flatter band nearby can outweigh that state.", "These states are calculated without spin–orbit coupling, which would split At 6p.", "The remaining notes are on the crystal's structure and ground state.", "Nearly all the compounds of At from which the hull is built are copies of like elements' compounds, so a missing competing phase is likelier than usual.", "Spin–orbit coupling, left out unless a result names it, is strong in At. In our r²SCAN tests it raised four astatides' formation energies by 0.2 eV per At atom, lowered KAtF₄'s by as much, and narrowed the astatides' gaps by up to 0.9 eV.", "The gap of an oxide of Zn, Cd, In or tetravalent Sn in r²SCAN is often half the real one."], "caution": "Some of these results are doubtful; see the notes after them.", "values": {"filled_shells": {"K 3p": {"electrons_per_atom": 6.0, "centre_eV": -10.92, "lower_mark_eV": -11.0, "upper_mark_eV": -10.8}, "Cd 4d": {"electrons_per_atom": 9.9, "centre_eV": -6.29, "lower_mark_eV": -6.8, "upper_mark_eV": -4.8}, "At 6p": {"electrons_per_atom": 1.6, "centre_eV": -5.12, "lower_mark_eV": -6.8, "upper_mark_eV": -3.9}, "O 2p": {"electrons_per_atom": 5.0, "centre_eV": -1.89, "lower_mark_eV": -5.2, "upper_mark_eV": -0.3}}, "shares_within_0.3_eV_of_the_valence_band_top_percent": {"O 2p": 92, "Cd 4d": 6, "the rest": 2}, "shares_within_0.3_eV_of_the_conduction_band_bottom_percent": {"O 2p": 53, "At 6p": 1, "Cd 4d": 1, "the rest": 45}, "shares_of_the_highest_filled_state_percent": {"O 2p": 90, "Cd 4d": 8, "the rest": 1}, "shares_of_the_lowest_empty_state_percent": {"O 2p": 47, "At 6p": 1, "Cd 4d": 1, "the rest": 51}}, "structure": {"cell": {"a": 5.811, "c": 15.538}, "sites": [["K", "3a", 0, 0, 0], ["Cd", "3a", 0, 0, 0.2124], ["Cd", "3a", 0, 0, 0.7273], ["At", "3a", 0, 0, 0.5221], ["O", "9b", 0.039, 0.3692, 0.1209], ["O", "9b", 0.0907, 0.7083, 0.2705]], "relaxed_in": "r²SCAN", "starting_structure": "a guess, made by putting other elements into another crystal's structure, with its cell estimated from like compounds, by learned potentials and a fit to DFT's volumes"}, "ground_state": {"method": "r²SCAN", "program": "our DFT code", "energy_above_hull_meV_per_atom": 94, "magnetic_order": "none"}, "notes_on_the_results": {"notes": ["The highest energy at which K 3p holds most of the states is −10.69 eV, and the next band begins 3.65 eV above that.", "The rest of the states lies in shells that aren't named, such as most elements' outer s, or in no orbital, as between the atoms. At the conduction-band bottom it is so large that the named shells are a poor description. Most metals' empty p shells aren't projected on, so their neighbours' counts and shares take in part of that weight."]}, "run_times": {"this_property": ["Our DFT code, r²SCAN single point with density of states (10 atoms, 6×6×6 k-mesh, 12×12×12 k-mesh for the density of states): 51 s on 16 vCPUs (Intel Xeon)."]}}